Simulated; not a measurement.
{"formula": "PtAgAu2", "space_group": "Cmmm", "property": "Mössbauer parameters", "of": {"nucleus": "197Au"}, "method": {"name": "r²SCAN", "program": "dft", "known_error": "Those of linear gold(I) were 11 to 38% too small, and those of square-planar gold(III) up to 1.9 mm/s off, most of all where the measured one is near zero."}, "notes": ["Spin–orbit coupling is left out, which can move the gradients at and beside Pt and Au. In our tests it moved some heavy elements' by next to nothing, and Bi's in Bi₂Se₃ by over half.", "Where the asymmetry is near 1, the signs and Vzz's axis say little."], "values": {"sites": {"Au": {"isomer_shift_mm_per_s": null, "quadrupole_splitting_mm_per_s": 1.33, "Vzz_1e21_V_per_m2": 11.3, "asymmetry": 0.83, "Vzz_axis": "at 33° to its shortest bond (to Ag)"}}}, "structure": {"cell": {"a": 5.871, "b": 7.807, "c": 2.927}, "sites": [["Pt", "2a", 0, 0, 0], ["Ag", "2b", 0.5, 0, 0], ["Au", "4f", 0.25, 0.25, 0.5]], "relaxed_in": "r²SCAN", "starting_structure": "a calculated one from the Alexandria database"}, "ground_state": {"method": "r²SCAN", "program": "dft", "energy_above_hull_meV_per_atom": 5, "magnetic_order": "none"}, "notes_on_the_results": {"notes": ["The parameters are for atoms at rest. Velocities are for the γ ray of 77.3 keV. The splitting has the sign of eQVzz, for the ground level's tabulated quadrupole moment Q of +547 mb (Stone, IAEA, INDC(NDS)-0833, 2021).", "At Au the isomer shift comes out as +0.15 mm/s.", "By Löwdin's projections in the DFT code, Au's d orbitals hold 9.75 electrons, and dxy + dx²−y² − (dxz + dyz)/2 − dz² is −0.03, with z along the axis of Vzz. These counts move charge from anions to cations, so they compare only between sites with like neighbours, and to about 0.03 electron. A positive imbalance makes Vzz more positive, but uneven p orbitals, which aren't counted, often outweigh it.", "The isomer shift is against a source in Pt, from the density at the nucleus by a straight line that is fitted to the measured shifts of 12 sites. It misses those by nearly a fifth of their range, so the shift isn't given as a value."]}, "run_times": {"this_property": ["r²SCAN single point with electric field gradients (4 atoms, 15,162 k-points): 24 s on 16 vCPUs (Intel Xeon).", "r²SCAN single point with electric field gradients on a coarser k-mesh as a check (4 atoms, 5,880 k-points): 93 s on 4 vCPUs (Intel Xeon).", "r²SCAN single point (4 atoms, 3,146 k-points): 35 s on 4 vCPUs (AMD EPYC).", "Together these used 15 vCPU-minutes."]}}